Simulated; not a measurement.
{"formula": "Cs3Ag2LaF9", "space_group": "P-3m1", "property": "band gap", "method": {"name": "HSE06, without phonons or spin–orbit coupling", "program": "The DFT code, with its own PAW data", "known_error": "We have no test on such magnets, and in our tests on 44 magnetic insulators of 3d metals HSE06 missed the measured gap by 0.7 eV on average."}, "notes": ["The remaining notes are on the crystal's structure and ground state.", "Without a U, r²SCAN can turn an insulating oxide or halide with moments into a metal.", "r²SCAN can give a metal moments that are too large, or that the real one lacks, and can choose the wrong order."], "caution": "The crystal's structure or ground state is in some doubt; see the notes after the results.", "structure": {"cell": {"a": 6.48, "c": 8.16}, "sites": [["Cs", "1a", 0, 0, 0], ["Cs", "2d", "1/3", "2/3", 0.2968], ["Ag", "2d", "1/3", "2/3", 0.8433], ["La", "1b", 0, 0, 0.5], ["F", "3e", 0.5, 0, 0], ["F", "6i", 0.1658, 0.8342, 0.6684]], "relaxed_in": "r²SCAN", "starting_structure": "a calculated one from the Alexandria database"}, "values": {"band_gap_eV": 0.38, "gap_type": null, "least_direct_gap_eV": null, "sizes_of_the_largest_moments_within_atomic_spheres_μB": {"Ag": 0.34, "F": 0.18}}, "ground_state": {"method": "r²SCAN", "program": "dft", "energy_above_hull_meV_per_atom": 46, "band_gap_eV": 0.0, "magnetic_order": "ferromagnetic", "kind_of_order_is_decided_in_this_method": false}, "notes_on_the_results": {"notes": ["By itself the majority spin has a gap of 4.99 eV, and the minority spin one of 0.38.", "The band edges were sought over the whole zone, but the least direct gap wasn't.", "HSE06's state is the lowest that the DFT code found in a search among other orbitals, spin states and valences, in the ground state's cell and magnetic order.", "It lies 5.3 meV per atom below the state that HSE06 reaches without a search, which has no gap.", "Its electrons have less symmetry than the structure, which wasn't relaxed in that state.", "A distortion would probably widen the gap.", "The search can miss a lower state, and doesn't try orders of the charges or orbitals that need a larger cell.", "The gap is from a k-mesh of 72 points, and changes by under 1% on one of 192.", "The remaining notes are on the crystal's structure and ground state.", "The magnetic order is undecided, since the lowest states are too close to rank with confidence.", "The Ag ions lie on a symmetry axis and, by a rough count from the net moment, may have their d level partly filled. Uniform strains that split it led to no clearly lower state, but no run started from a Jahn–Teller distortion that alternates from ion to ion. So r²SCAN could have missed a gap that needs such a distortion, or an order of the orbitals or charges.", "The ground state's Fermi level lies about 0.2 eV below a gap of about 3.4 eV, with 1 hole between them for every 15 atoms."]}, "run_times": {"this_property": ["HSE06 single point (15 atoms, 72 k-points, spin-polarised): 68 s on 16 vCPUs (Intel Xeon).", "HSE06 search for a lower state of the electrons (15 atoms, 72 k-points, spin-polarised): 18 min on 16 vCPUs (Intel Xeon).", "HSE06 single point with a search for the band edges (15 atoms, 72 k-points, spin-polarised): 2.6 min on 16 vCPUs (Intel Xeon).", "HSE06 single point with a search for the band edges, on a denser k-mesh (15 atoms, 192 k-points, spin-polarised): 5.6 min on 16 vCPUs (Intel Xeon).", "Together these used 7.4 vCPU-hours."]}}